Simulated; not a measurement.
{"formula": "La3GaO6", "space_group": "Cmc2_1", "property": "Pockels effect", "method": {"name": "r²SCAN perturbation theory for χ⁽²⁾, the Raman tensors, the Born charges and the vibrations at Γ, in a clamped cell at 0 K and at low optical frequency", "program": "The DFT code, with our own scripts for combining those by Veithen, Gonze and Ghosez's formula", "known_error": "In our tests on ten bulk crystals with gaps over 1.5 eV in r²SCAN, a main entry was typically 16% from the measured one and 0.6 to 1.3 times it, but three or four times off against films of AlN and GaN, and other entries were rougher."}, "notes": ["r is in Voigt's notation, with x, y and z along a, b and c. Symmetry gives the entries that aren't listed, and all change sign in the inverted crystal.", "Each largest value is over all polarisations of the light and directions of the field. The field's sense, which isn't given, is the one that makes r positive, and its parts' signs follow that.", "A field E changes the refractive index n by −n³rE/2.", "The remaining notes are on the crystal's structure and ground state.", "The gap in r²SCAN is typically 20 to 30% too narrow, by our tests."], "values": {"largest_r_pm_per_V": 1.75, "largest_n3r_pm_per_V": 14.2, "largest_n3r_over_the_permittivity_along_the_field_pm_per_V": 0.79, "of_the_largest_r": {"light_polarised": "at θ = 49° from z and φ = 0° from x", "field": "at θ = 82° from z and φ = 0° from x", "electrons_part_pm_per_V": 0.37, "ions_part_pm_per_V": 1.38, "clamped_permittivity_along_the_field": 18.5, "vibrations_that_give_most": [{"frequency_cm-1": 285, "part_pm_per_V": 1.25, "kinetic_energy": "85% on O and 10% on Ga"}, {"frequency_cm-1": 141, "part_pm_per_V": 0.63, "kinetic_energy": "36% on Ga, 36% on La and 28% on O"}, {"frequency_cm-1": 344, "part_pm_per_V": -0.47, "kinetic_energy": "98% on O"}]}, "of_the_largest_n3r_over_the_permittivity": {"light_polarised": "along a", "field": "along c", "refractive_index": 2.001, "r_pm_per_V": 1.63, "electrons_part_pm_per_V": 0.39, "ions_part_pm_per_V": 1.24, "clamped_permittivity_along_the_field": 16.4, "vibrations_that_give_most": [{"frequency_cm-1": 154, "part_pm_per_V": 0.68, "kinetic_energy": "56% on O, 22% on La and 22% on Ga"}, {"frequency_cm-1": 302, "part_pm_per_V": 0.58, "kinetic_energy": "83% on O and 11% on Ga"}]}, "r_pm_per_V": {"r51": -1.75, "r13": -1.63, "r23": -1.6, "r33": 1.54, "r42": -0.84}, "electrons_parts_pm_per_V": {"r51": -0.38, "r13": -0.39, "r23": -0.26, "r33": 0.52, "r42": -0.25}, "ions_parts_pm_per_V": {"r51": -1.37, "r13": -1.24, "r23": -1.34, "r33": 1.02, "r42": -0.59}, "refractive_indices_for_light_polarised": {"along a": 2.001, "along b": 1.996, "along c": 2.02}}, "structure": {"cell": {"a": 9.404, "b": 11.829, "c": 5.684}, "sites": [["La", "4a", 0, 0.1053, 0], ["La", "8b", 0.1937, 0.3929, 0.0375], ["Ga", "4a", 0, 0.3085, 0.5752], ["O", "4a", 0, 0.286, 0.2537], ["O", "4a", 0, 0.4547, 0.6992], ["O", "8b", 0.1516, 0.2402, 0.7365], ["O", "8b", 0.159, 0.0114, 0.2719]], "relaxed_in": "r²SCAN", "starting_structure": "a calculated one from the Materials Project"}, "ground_state": {"method": "r²SCAN", "program": "dft", "energy_above_hull_meV_per_atom": 0, "magnetic_order": "none"}, "notes_on_the_results": {"notes": ["The electrons' response keeps r²SCAN's own gap, which is about 4.4 eV on its k-mesh, though a mesh can miss the band edges. The cell is clamped, as above its acoustic resonances, so the part that a piezoelectric strain adds is left out.", "The product n³r is largest for about the same light and field as r."]}, "run_times": {"this_property": ["r²SCAN DFPT Raman tensors and χ⁽²⁾ with their ground state (20 atoms, 12 k-points, 36-point k-mesh for the density and further k-points of its own for the field's response): 73 s on 16 vCPUs (AMD EPYC).", "r²SCAN DFPT Γ-point phonons, permittivity and Born charges with their ground state (20 atoms, 32 k-points, further k-points of its own for the field's response): 55 s on 16 vCPUs (AMD EPYC).", "Together these used 34 vCPU-minutes."]}}